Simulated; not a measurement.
{"property": "binding energies and charge levels of a defect pair", "host": "wurtzite AlN", "formula": "AlN", "space_group": "P6_3mc", "defect": "Be on a site of Al next to Si on a site of Al", "symbol": "Be_Al–Si_Al", "method": "The defects' values and the gaps are calculated by DFT, and not measured. The main ones are the hybrid HSE06's, with PBE0's and r²SCAN's beside them where those were obtained. The program is the DFT code, a plane-wave PAW code, at 420 eV, with one mean-value k-point in each supercell. In every functional the cell is held at r²SCAN's lattice, and the host's sites and the distances between them are r²SCAN's. At each charge r²SCAN relaxed many starts in the small cell (sites, bonds made or broken, spins and random moves), and the best of those in the main cell. HSE06 then relaxed the best few at the charges that might be stable, with further starts where a carrier might settle on one atom. PBE0, whose gap is wider, relaxed HSE06's lowest states again. Charged cells have Kumagai and Oba's correction (Phys. Rev. B 89, 195205), by our own code, with the static permittivity. Band edges are the perfect crystal's in the same functional, a hybrid's from a coarse mesh plus r²SCAN's change to a fine one, and they aren't shifted to the measured gap. As a check of the size, r²SCAN's lowest structures were relaxed again in the large cell. There is no spin–orbit coupling, dispersion term or vibrational energy. Each run's spin is collinear and fixed. Open shells with no net spin were tried only on dangling bonds in a covalent crystal, or where some moments had turned over by themselves. Holes on separate anions were mostly tried only with parallel spins, so their net spin is undecided.", "known_error": "Against 60 measured levels of pairs, most of them in Si and none a deep one in an oxide, this method's HSE06 missed by 0.09 eV on average and by at most 0.42, so close levels or spins may be in the wrong order, and 14 of the 60 came out metastable or at or beyond a band's edge. Against 18 measured binding energies HSE06 missed by 0.21 eV on average and by at most 0.74, nearly always binding too strongly. Other functionals' values weren't checked against measurements. Levels in wide-gap oxides and nitrides are probably less sure, since they move with the share of exact exchange. The large cell moved about 95% of r²SCAN's levels and bindings by 0.09 eV or less, though it tends to move a layered host's further. Searching 61 defects again, with three times the random moves, found a lower state in HSE06 for 5 of them, by 0.2 to 0.5 eV, and at 7 of 183 stable charges.", "definitions": "The two parts are nearest neighbours of their kinds of site, and an interstitial lies beside its partner or on an atom beside it. A binding energy is the separate parts' energy less the pair's, so it's positive where they attract. At a fixed charge the parts share it in the cheapest way that their counted states allow, which may leave a hole (h⁺) or an electron (e⁻) to the crystal. At a given Fermi level each has its own stable charge, and electrons come and go at that level. A neutral defect is the lowest of its neutral state and its charged ones with their carriers given to the crystal, at the band's edge or self-trapped. Each charge has the lowest sites, shape and spin that were found for it, so a level may join states on unlike sites. Levels are thermodynamic. Stable charges, structures and unlabelled values are HSE06's. A level at or just beyond an edge is of a localised state, and may lie inside the real gap, above all where HSE06's is too narrow. Another functional's values are for the same charges, from its own valence band, and may lie outside its own gap. They're left out where no such state was obtained in it, or its lowest isn't counted. A state isn't counted if a carrier has over 30% of its weight spread on the far half of the atoms, so shallow, hydrogen-like levels are missing, and such a donor or acceptor shows as charged across the gap. Nor is one in which the host breaks down at an extreme charge, by joining its anions with more holes than the parts bring or by further atoms leaving their sites, though most that have a milder charge's shape do count, as do most pairs with v_O at +2. Such states weren't searched in full. A state's energy is its cell's less the perfect cell's, with its electrons exchanged at the valence band's top and no reservoir for its atoms. Its nearest atoms are in Å from its middle. An atom's moment is the spin in its share of the cell, which can be a neighbour's dangling bond's. A small v is a vacancy.", "notes_with_values_in_HSE06_unless_they_name_another_method": [], "band_gap_eV": {"HSE06": 5.6, "PBE0": 6.32, "r2SCAN": 4.88}, "binding_energies": {"at_fixed_charge": [{"reaction": "Be_Al(0) + Si_Al(+1) → Be_Al–Si_Al(+1)", "binding_eV": {"HSE06": 0.08, "PBE0": 0.08, "r2SCAN": 0.08, "r2SCAN_in_the_large_cell": 0.08}}, {"reaction": "Be_Al(-1) + Si_Al(+1) → Be_Al–Si_Al(0)", "binding_eV": {"HSE06": 0.63, "PBE0": 0.63, "r2SCAN": 0.63, "r2SCAN_in_the_large_cell": 0.62}}], "by_fermi_level_in_HSE06": [{"fermi_level": "the valence band's top", "reaction": "Be_Al(0) + Si_Al(+1) → Be_Al–Si_Al(+1)", "binding_eV": {"HSE06": 0.08}}, {"fermi_level": "mid-gap", "reaction": "Be_Al(-1) + Si_Al(+1) → Be_Al–Si_Al(0)", "binding_eV": {"HSE06": 0.63}}, {"fermi_level": "the conduction band's bottom", "reaction": "Be_Al(-1) + Si_Al(-1) → Be_Al–Si_Al(0) + 2 e⁻", "binding_eV": {"HSE06": 0.51}}], "between_neutral_defects_in_HSE06": {"binding_eV": {"HSE06": 5.21}, "with_their_carriers_in_the_crystal": ["Si_Al(+1)"]}, "further_apart_in_r2SCAN": {"charge": 0, "about": "Some pairings beyond nearest neighbours, on the nearest pair's kinds of site, each relaxed once at its spin, with no search. A negative energy means that it's bound more strongly.", "pairings": [{"sites_apart_Å": 4.37, "energy_above_the_nearest_pair_eV": {"r2SCAN": 0.2}}]}}, "stable_charges_in_HSE06": [1, 0], "charge_transition_levels": [{"transition": "(+1/0)", "above_valence_band_eV": {"HSE06": 0.46, "PBE0": 0.84, "r2SCAN": -0.03, "r2SCAN_in_the_large_cell": -0.02}, "below_conduction_band_in_HSE06_eV": 5.13}], "levels_at_or_just_beyond_an_edge_in_HSE06": [{"transition": "(0/-2)", "above_valence_band_eV": {"HSE06": 5.96, "r2SCAN": 5.37}, "below_conduction_band_in_HSE06_eV": -0.36}], "parts_alone": {"Be_Al": {"stable_charges_in_HSE06": [0, -1], "charge_transition_levels": [{"transition": "(0/-1)", "above_valence_band_eV": {"HSE06": 1.01, "PBE0": 1.39, "r2SCAN": 0.52, "r2SCAN_in_the_large_cell": 0.52}, "below_conduction_band_in_HSE06_eV": 4.58}]}, "Si_Al": {"stable_charges_in_HSE06": [1, -1], "charge_transition_levels": [{"transition": "(+1/-1)", "above_valence_band_eV": {"HSE06": 5.54, "PBE0": 5.92, "r2SCAN": 4.95, "r2SCAN_in_the_large_cell": 4.95}, "below_conduction_band_in_HSE06_eV": 0.06}], "levels_of_metastable_charges_between": [{"transition": "(0/-1)", "above_valence_band_eV": {"HSE06": 5.4, "PBE0": 5.77, "r2SCAN": 4.88, "r2SCAN_in_the_large_cell": 4.88}, "below_conduction_band_in_HSE06_eV": 0.2}]}}, "states": [{"method": "HSE06", "charge": 2, "stable_for_fermi_levels_eV": null, "net_spin_μB": 0, "structure": "One Be lies 0.45 Å from a 4-fold site of Al, with 3 N at 1.69 to 1.77 Å. One Si lies on a 4-fold site of Al, with 4 N at 1.77 to 1.78 Å. Those two atoms are 2.72 Å apart.", "energy_eV": {"HSE06": 348.763}, "of_which_Kumagai_Oba_correction_eV": 0.596}, {"method": "HSE06", "charge": 1, "stable_for_fermi_levels_eV": [0.0, 0.46], "net_spin_μB": 1, "structure": "One Be lies 0.44 Å from a 4-fold site of Al, with 3 N at 1.70 to 1.78 Å. One Si lies on a 4-fold site of Al, with 4 N at 1.77 to 1.78 Å. Those two atoms are 2.73 Å apart. Its largest moments, in μB, are 0.77 on N.", "energy_eV": {"HSE06": 347.851}, "of_which_Kumagai_Oba_correction_eV": 0.152, "nearest_atoms": ["Be 0.79 0.45 1.02", "Si -0.79 -0.45 -1.02", "N 0.76 2.14 0.88", "N 2.24 -0.41 0.88", "N -0.74 -0.42 0.75", "N -0.79 -2.14 -1.59", "N 0.67 0.39 -1.60", "N -2.25 0.39 -1.59", "N 0.77 0.44 3.61"], "next_state_found": {"method": "HSE06", "higher_by_eV": {"HSE06": 0.03}, "net_spin_μB": 1, "structure": "One Be lies 0.41 Å from a 4-fold site of Al, with 3 N at 1.69 to 1.80 Å. One Si lies on a 4-fold site of Al, with 4 N at 1.77 to 1.79 Å. Those two atoms are 3.09 Å apart. Its largest moments, in μB, are 0.76 on N."}}, {"method": "HSE06", "charge": 0, "stable_for_fermi_levels_eV": [0.46, 5.6], "net_spin_μB": 0, "structure": "One Be lies on a 4-fold site of Al, with 4 N at 1.79 to 2.01 Å. One Si lies on a 4-fold site of Al, with 4 N at 1.74 to 1.79 Å. Those two atoms are 3.13 Å apart.", "energy_eV": {"HSE06": 348.316}, "of_which_Kumagai_Oba_correction_eV": 0, "nearest_atoms": ["Be -1.57 0.03 0.03", "Si 1.57 -0.03 -0.03", "N 0.13 -0.86 -0.58", "N 1.60 1.66 -0.59", "N 1.60 -0.02 1.76", "N -1.52 1.71 -0.59", "N -1.52 -0.02 1.82", "N 3.06 -0.86 -0.59", "N -3.00 -0.88 -0.59"]}, {"method": "HSE06", "charge": -1, "stable_for_fermi_levels_eV": null, "net_spin_μB": 1, "structure": "One Si lies on a 4-fold site of Al, with 4 N at 1.79 to 1.89 Å. One Be lies on a 4-fold site of Al, with 4 N at 1.81 to 1.86 Å. Those two atoms are 3.13 Å apart. Its largest moments, in μB, are 0.24 on Si.", "energy_eV": {"HSE06": 354.443}, "of_which_Kumagai_Oba_correction_eV": 0.226}, {"method": "HSE06", "charge": -2, "stable_for_fermi_levels_eV": null, "net_spin_μB": 0, "structure": "One Si lies 0.72 Å from a 4-fold site of Al, with 3 N at 1.77 to 1.82 Å and 2 Al at 2.41 to 2.42 Å. One Be lies on a 4-fold site of Al, with 4 N at 1.80 to 1.92 Å. Those two atoms are 2.81 Å apart.", "energy_eV": {"HSE06": 360.234}, "of_which_Kumagai_Oba_correction_eV": 0.867}], "search": {"charges_tried": [-2, -1, 0, 1, 2, 3, 4], "r2SCAN_relaxations_in_the_small_cell": 334, "r2SCAN_relaxations_in_the_main_cell": 37, "HSE06_relaxations": 17}, "host_crystal": {"lattice": "relaxed in r²SCAN", "primitive_cell_Å": ["3.1066 0.0000 0.0000", "-1.5533 2.6904 0.0000", "0.0000 0.0000 4.9785"], "atoms_Å": ["Al 0.0000 1.7936 0.0010", "Al 1.5533 0.8968 2.4902", "N 0.0000 1.7936 1.9008", "N 1.5533 0.8968 4.3900"], "static_permittivity_in_r2SCAN_xx_yy_zz": [7.7, 7.7, 9.1], "supercells": {"small": {"atoms": 72, "nearest_image_Å": 9.6}, "main": {"atoms": 160, "nearest_image_Å": 12.4, "matrix": [[-4, 0, 0], [1, -2, 2], [2, 5, 0]], "k_point": [0.188, 0.145, 0.25]}, "large": {"atoms": 320, "nearest_image_Å": 15.9}}}, "run_times": ["search of many r²SCAN relaxations, four at a time, in the small cell, 11 runs (72 atoms): 315 to 882 s each on 16 vCPUs (AMD EPYC).", "r²SCAN relaxation, in the main cell, 41 runs: 26 to 147 s each on 8 vCPUs (AMD EPYC).", "HSE06 band edges, in the primitive cell (4 atoms): 8 s on 32 vCPUs (AMD EPYC).", "r²SCAN band edges, in the primitive cell, 2 runs (4 atoms): 6 to 10 s each on 32 vCPUs (AMD EPYC).", "HSE06 relaxation, in the main cell, 18 runs: 5 to 14 s each on one H100.", "r²SCAN relaxation, in the large cell: 29 s on 32 vCPUs (AMD EPYC).", "r²SCAN relaxation, in the large cell, 2 runs: 5 to 6 s each on one H100.", "PBE0 relaxation, in the main cell, 3 runs: 4 to 7 s each on one H100.", "PBE0 band edges, in the primitive cell (4 atoms): 9 s on 32 vCPUs (AMD EPYC)."]}